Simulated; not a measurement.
{"formula": "Sc2Pd9In", "space_group": "P4/mmm", "property": "plasma frequency and Fermi velocity", "method": {"name": "r²SCAN", "program": "The DFT code and BoltzTraP2 26.3.1", "known_error": "In our tests on 28 metals, its plasma frequencies missed the measured ones by 13% in the median and were mostly too high, most of all in the magnets Fe and FeSn, at 1.7 and 2.6 times the measured."}, "notes": ["BoltzTraP2 interpolated the bands from 1734 irreducible k-points. The sums over the Fermi surface are at 300 K, without spin–orbit coupling. The plasma frequency is Drude's, unscreened. All electrons are taken to have one mean free path λ, which isn't calculated. Correlations that make electrons heavier are left out."], "values": {"plasma_frequency_eV": 3.85, "rms_fermi_velocity_1e5_m_per_s": 3.86, "resistivity_times_mean_free_path_1e-16_ohm_m2": 15.1, "lowest_plasma_frequency_eV": 2.74, "highest_plasma_frequency_eV": 4.3, "resistivity_times_mean_free_path_along_best_axis_1e-16_ohm_m2": 12.7, "resistivity_times_mean_free_path_along_worst_axis_1e-16_ohm_m2": 24.1}, "structure": {"cell": {"a": 3.981, "c": 11.961}, "sites": [["Sc", "2g", 0, 0, 0.333], ["Pd", "1c", 0.5, 0.5, 0], ["Pd", "2e", 0, 0.5, 0.5], ["Pd", "2h", 0.5, 0.5, 0.3351], ["Pd", "4i", 0, 0.5, 0.1692], ["In", "1a", 0, 0, 0]], "relaxed_in": "r²SCAN", "starting_structure": "a calculated one from the Alexandria database"}, "ground_state": {"method": "r²SCAN", "program": "dft", "energy_above_hull_meV_per_atom": 3, "magnetic_order": "none"}, "notes_on_the_results": {"notes": ["The plasma frequency is 4.30 eV in the ab plane and 2.74 along c, with a root mean square of 3.85. On their own k-mesh, these sums have 0.60 states per eV and atom at the Fermi level.", "The resistivity times λ is 12.7 × 10⁻¹⁶ Ω m² in the ab plane and 24.1 along c, with a harmonic mean of 15.1."]}, "run_times": {"this_property": ["r²SCAN single point with band energies (12 atoms, 256 k-points, bands at 50 k-points): 16 s on 4 vCPUs (AMD EPYC).", "r²SCAN single point with band energies, 10 runs (12 atoms, 256 k-points): from 12 s (bands at 270 k-points) to 31 s (bands at 702 k-points) on 16 vCPUs (AMD EPYC), summing to 3.6 min.", "BoltzTraP2, band interpolation and Boltzmann transport, 5 runs (12 atoms, 10 bands): from 7 s (50 irreducible k-points) to 34 s (1,734 irreducible k-points) on 4 vCPUs (AMD EPYC), summing to 67 s.", "Together these used 63 vCPU-minutes."]}}